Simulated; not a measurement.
{"formula": "GdYScSbO7", "space_group": "Imma", "property": "lattice thermal conductivity", "of": {"temperature_K": 300}, "method": {"name": "the phonons' Boltzmann equation with three-phonon, four-phonon and isotope scattering but none by spins, and wave-like tunnelling between branches, on forces from r²SCAN", "program": "The DFT code, phono3py 4.13 and FourPhonon 1.3, with our own scripts for the force constants", "known_error": "In our test of r²SCAN near 300 K on 7 crystals with such strongly damped phonons, it was typically a factor of 1.4 from the measured value, and mostly too low. None of those was a metal or a magnet, or held hydrogen."}, "notes": ["Gd and Y are ordered here on sites with like surroundings, over which a real sample may mix them at random. The conductivity is the ordered model's. Scattering by disorder is left out, so the disordered alloy's may be several times lower, above all where it mixes unlike masses.", "The conductivity is a mean over directions, for the perfect lattice as it is at 0 K, whether or not that survives to this temperature.", "The force constants were fitted to the forces in 64 randomly displaced supercells, with Born charges found by perturbation theory with PBEsol, on the crystal as relaxed in that.", "The forces are those of the antiferromagnetic state that was calculated, at 0 K. Heat that the spins carry is left out, and so is their scattering of phonons. That scattering would lower the lattice's part, above all where the spins are disordered. In our test at 300 K, MnF₂, MnO and MnTe, and NiO and Fe₂O₃ with a U, came out at 0.7 to 1.4 times their measured conductivities, but Cr₂O₃ at 3.4 times.", "The strongest bonds set the cubic forces' share, which says little of a loosely held atom.", "The carriers' medians are weighted by the heat that each mode carries, and that of the free path needn't be the product of the other two. These medians follow whichever modes still carry the heat, so more scattering can raise them.", "Branches are counted from the lowest at each wavevector.", "The phonons' mesh has 250 wavevectors, and a listed mode's share of the heat is that of all its equivalent wavevectors together. The modes nearest Γ also stand for the longer waves that the mesh misses, so their shares, and those of the lowest frequencies, depend on the mesh.", "Tunnelling between branches is in the conductivity, and is left out of the shares of the heat and of the medians.", "The heat capacity and the diffusivity too are the vibrations' alone.", "Wavevectors q are in the reciprocal axes of the conventional cell.", "The values leave out spin–orbit coupling.", "The remaining notes are on the crystal's structure and ground state.", "The gap in r²SCAN is typically 20 to 30% too narrow, by our tests.", "r²SCAN can choose the wrong magnetic order, or give one to a crystal that really has none."], "caution": "Some of these results are doubtful; see the notes after them.", "values": {"conductivity_W_per_m_K": 2.3, "conductivity_by_axis_W_per_m_K": {"a": 2.4, "b": 2.5, "c": 2.0}, "isotopically_pure_conductivity_W_per_m_K": 2.3, "conductivity_in_100_nm_grains_W_per_m_K": 1.9, "conductivity_by_axis_within_one_100_nm_grain_W_per_m_K": {"a": 1.9, "b": 2.0, "c": 1.7}, "frequency_below_which_heat_is_carried_in_100_nm_grains_cm-1": {"50%": 85, "90%": 410}, "percent_of_heat_by_the_lowest_three_branches_in_100_nm_grains": 42, "lattice_thermal_diffusivity_mm2_per_s": 0.91, "isochoric_heat_capacity_MJ_per_m3_K": 2.52, "heat_carriers": {"median_free_path_nm": 15, "median_speed_km_per_s": 3.3, "median_lifetime_ps": 3.8, "percent_of_heat_capacity_that_carries_half_the_heat": 0.37}, "frequency_below_which_heat_is_carried_cm-1": {"50%": 57, "90%": 359}, "percent_of_heat_by_frequency_cm-1": {"0 to 100": 69, "100 to 200": 13, "200 to 300": 6, "300 to 400": 5, "400 to 500": 3, "500 to 600": 2, "over 600": 3}, "percent_of_heat_by_branch": {"1": 22, "2": 29, "3": 3, "4": 3, "5": 3, "6": 10, "7 to 66": 30}, "modes_that_carry_the_most_heat": [{"branch": 2, "at": "q = (1/5, 0, 0)", "equivalent_wavevectors": 2, "frequency_cm-1": 36, "speed_km_per_s": 3.7, "lifetime_ps": 42, "percent_of_heat": 8.3}, {"branch": 1, "at": "q = (0, 1/5, 0)", "equivalent_wavevectors": 2, "frequency_cm-1": 36, "speed_km_per_s": 3.6, "lifetime_ps": 36, "percent_of_heat": 6.9}, {"branch": 2, "at": "q = (0, 1/5, 1/5)", "equivalent_wavevectors": 4, "frequency_cm-1": 43, "speed_km_per_s": 3.4, "lifetime_ps": 22, "percent_of_heat": 6.0}, {"branch": 2, "at": "q = (0, 0, 1/5)", "equivalent_wavevectors": 2, "frequency_cm-1": 26, "speed_km_per_s": 3.9, "lifetime_ps": 25, "percent_of_heat": 3.5}, {"branch": 2, "at": "q = (1/5, 0, 1/5)", "equivalent_wavevectors": 4, "frequency_cm-1": 43, "speed_km_per_s": 3.4, "lifetime_ps": 13, "percent_of_heat": 3.4}, {"branch": 1, "at": "q = (0, 0, 1/5)", "equivalent_wavevectors": 2, "frequency_cm-1": 24, "speed_km_per_s": 3.6, "lifetime_ps": 26, "percent_of_heat": 3.1}, {"branch": 1, "at": "q = (1/5, 0, 0)", "equivalent_wavevectors": 2, "frequency_cm-1": 35, "speed_km_per_s": 3.6, "lifetime_ps": 14, "percent_of_heat": 2.7}, {"branch": 2, "at": "q = (0, 1/5, 0)", "equivalent_wavevectors": 2, "frequency_cm-1": 36, "speed_km_per_s": 3.9, "lifetime_ps": 12, "percent_of_heat": 2.5}], "heat_capacity_weighted_anharmonic_linewidth_percent_of_frequency": 4.9, "cubic_forces_at_classical_thermal_displacements_percent_of_harmonic": 13, "four_phonon_percent_of_heat_carrying_phonons_scattering": 14, "tunnelling_percent_of_conductivity": 27}, "structure": {"cell": {"a": 7.308, "b": 7.404, "c": 10.357}, "sites": [["Gd", "4a", 0, 0, 0], ["Y", "4c", 0.25, 0.25, 0.25], ["Sc", "4d", 0.25, 0.25, 0.75], ["Sb", "4b", 0, 0, 0.5], ["O", "4e", 0, 0.25, 0.1322], ["O", "4e", 0, 0.25, 0.4292], ["O", "4e", 0, 0.25, 0.8478], ["O", "16j", 0.1991, 0.0292, 0.6259]], "relaxed_in": "r²SCAN", "starting_structure": "a calculated one from the Materials Project"}, "ground_state": {"method": "r²SCAN", "program": "dft", "energy_above_hull_meV_per_atom": 0, "magnetic_order": "antiferromagnetic"}, "notes_on_the_results": {"notes": ["The conductivity would be 19% higher without four-phonon scattering, and unchanged in the relaxation-time approximation.", "Our own correction for the longest sound waves, which phono3py's mesh samples poorly, gives 15% of the conductivity.", "The grains' walls are taken to scatter every phonon. The conductivity in grains includes 0.63 W/(m K) of tunnelling, which was calculated again with the walls' scattering added to the modes' widths. The values by axis within one grain include tunnelling.", "Tunnelling isn't calculated again for the mean values without four-phonon scattering and with one isotope of each element, but is held at 0.63 W/(m K).", "By the fitted force constants, the lowest optical mode at Γ is 56 cm⁻¹, with 75% of its kinetic energy on Y and 23% on Gd; and the lowest mode of the waves that double the cell, at q = (0, 1/2, 1/2), is 59 cm⁻¹, with 63% of its kinetic energy on Y and 36% on Gd. A mode can be low because its atoms are heavy, so these shares needn't show which atom is held most loosely.", "At 300 K its phonons are strongly damped. Heat then also shifts their frequencies, which is left out, and can change the value by a third or more.", "A separate calculation of its harmonic spectrum, by frozen waves, found no imaginary mode at its own wavevectors."]}, "run_times": {"this_property": ["Drawing of randomly displaced supercells: 2 s on 4 vCPUs (AMD EPYC).", "r²SCAN single point, 68 runs (spin-polarised): from 13 s (66 atoms, 4 k-points) to 2.9 min (110 atoms, 9 k-points) on 16 vCPUs (Intel Xeon), summing to 50 min.", "PBEsol single point (22 atoms, 45 k-points, spin-polarised): 23 s on 4 vCPUs (Intel Xeon).", "PBEsol single point (22 atoms, 5×5×5 k-mesh, spin-polarised): 14 s on 16 vCPUs (Intel Xeon).", "PBEsol relaxation (22 atoms, 45 k-points, spin-polarised, 6 steps): 26 s on 16 vCPUs (Intel Xeon).", "PBEsol single point with band energies, 2 runs (22 atoms, 5×5×5 k-mesh, spin-polarised): 20 s (bands at 10 k-points) and 25 s (bands at 78 k-points) on 16 vCPUs (Intel Xeon).", "PBEsol DFPT permittivity and Born charges with their ground state (22 atoms, 45 k-points, further k-points of its own for the field's response, spin-polarised): 2.7 min on 16 vCPUs (Intel Xeon).", "phono3py and FourPhonon, phonon Boltzmann transport with three-phonon scattering and randomly sampled four-phonon processes, after a fit of force constants to given forces (22 atoms, 250 three-phonon q-points): 4.5 min on 16 vCPUs (AMD EPYC).", "Together these used 16 vCPU-hours."]}}